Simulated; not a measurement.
{"formula": "TaRuRhGa", "space_group": "I-4m2", "property": "relaxed structure and formation energy", "method": {"name": "r²SCAN", "program": "dft", "known_error": "On alloys and other crystals with few anions or none in our tests, it missed measured formation enthalpies by 0.05 eV per atom and volumes by 1.5% on average. Its competing phases and elements may have used any of our builds. Put on one zero, their energies agreed within 0.13 meV per atom in nine of ten, but about one magnetic run in fifty ended in another state."}, "notes": ["A learned potential took the relaxation's first steps, and DFT finished it. No distortion of lower symmetry was looked for, except any that an order of spins or orbitals brings, so the crystal may be unstable against one.", "The values with spin–orbit coupling rest on a further run, with no atom moved. All the others leave it out.", "The hull is built from a list of measured and predicted phases of these elements, in the same method. Most of those were relaxed by a learned potential and then loosely by DFT, which in a few left the potential's cell as it was.", "In our tests the cohesive energies of 22 transition metals missed by 0.4 eV per atom on average, and a compound carries its elements' errors in proportion.", "The states at the Fermi level are averaged over about 0.1 eV.", "The formation energy is relative to bcc Ta, hcp Ru, fcc Rh and α-Ga.", "Our list of phases has no other structure of this formula, so none was compared."], "structure": {"cell": {"a": 4.151, "c": 6.814}, "sites": [["Ta", "2a", 0, 0, 0], ["Ru", "2c", 0, 0.5, 0.25], ["Rh", "2d", 0, 0.5, 0.75], ["Ga", "2b", 0, 0, 0.5]], "relaxed_in": "r²SCAN", "before_relaxation": {"source": "a calculated one from the Alexandria database", "space_group": "I-4m2", "cell": {"a": 4.177, "c": 6.896}, "sites": [["Ta", "2a", 0, 0, 0], ["Ru", "2c", 0, 0.5, 0.25], ["Rh", "2d", 0, 0.5, 0.75], ["Ga", "2b", 0, 0, 0.5]]}}, "values": {"formation_energy_eV_per_atom": -0.632, "energy_above_hull_meV_per_atom": 55, "cohesive_energy_eV_per_atom": 6.26, "band_gap_eV": 0.0, "states_at_fermi_level_per_eV_per_atom": 0.26, "unenhanced_sommerfeld_coefficient_mJ_per_K2_per_mol_of_atoms": 0.61, "density_g_per_cm3": 12.86, "volume_Å3_per_atom": 14.67, "magnetic_order": "none", "formation_energy_with_spin_orbit_eV_per_atom": -0.633, "band_gap_with_spin_orbit_eV": 0.0, "states_at_fermi_level_with_spin_orbit_per_eV_per_atom": 0.26, "dimensions_of_bonding": 3, "is_polar": false, "nearest_neighbours_Å": {"Ru–Ga": 2.68, "Ta–Rh": 2.68, "Ta–Ru": 2.68}, "neighbours": {"Ta": "4 Ru at 2.68 Å, 4 Rh at 2.68 Å and 4 Ga at 2.94 Å [cuboctahedron]", "Ru": "4 Ta at 2.68 Å, 4 Ga at 2.68 Å and 4 Rh at 2.94 Å [cuboctahedron]", "Rh": "4 Ta at 2.68 Å, 4 Ga at 2.68 Å and 4 Ru at 2.94 Å [cuboctahedron]", "Ga": "4 Ru at 2.68 Å, 4 Rh at 2.68 Å and 4 Ta at 2.94 Å [cuboctahedron]"}, "lowest_mixture_of_other_formulas": [{"formula": "Rh2TaGa", "space_group": "I4/mmm", "share_of_atoms": 0.5, "formation_energy_eV_per_atom": -0.717, "structure_is_from": "OQMD"}, {"formula": "Ru2TaGa", "space_group": "Fm-3m", "share_of_atoms": 0.5, "formation_energy_eV_per_atom": -0.656, "structure_is_from": "the Materials Project"}], "energy_above_that_mixture_meV_per_atom": 55}, "notes_on_the_results": {"notes": ["No lower state came from starting with parallel or opposed spins."]}, "run_times": {"relaxation_and_ground_state": ["The learned potential PET-MAD, first guess at the structure, which DFT may not use (4 atoms): 16 s on 4 vCPUs (AMD EPYC).", "r²SCAN single point, 8 runs: from 8 s (4 atoms, 144 k-points, spin-polarised) to 23 s (8 atoms, 300 k-points, spin-polarised, light settings) on 4 vCPUs (AMD EPYC), summing to 1.7 min.", "r²SCAN relaxation (4 atoms, 9×9×9 k-mesh, 5 steps): 15 s on 4 vCPUs (AMD EPYC).", "r²SCAN relaxation (4 atoms, 3,888 k-points, 4 steps): 8 s on 16 vCPUs (AMD EPYC).", "r²SCAN single point with band energies (4 atoms, 800 k-points, bands at 301 k-points): 17 s on 4 vCPUs (AMD EPYC).", "r²SCAN single point with density of states (4 atoms, 14×14×14 k-mesh): 22 s on 4 vCPUs (AMD EPYC).", "r²SCAN+SOC single point with density of states (4 atoms, 14×14×14 k-mesh): 21 s on 16 vCPUs (AMD EPYC).", "Together these used 19 vCPU-minutes."]}}